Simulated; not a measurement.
{"formula": "Pb2Cu3B4O11", "space_group": "P2/c", "property": "electric field gradients and quadrupole couplings", "method": {"name": "r²SCAN+U (U = 3 eV on Cu)", "program": "dft", "known_error": "In our tests on 74 crystals, none a known magnet or with a U, 83 quadrupole couplings lay typically 10% from the measured ones, but small ones can be far off, and in four salts with nearly degenerate d orbitals Fe's Mössbauer splittings were mostly 1.6 to 3 times too large."}, "notes": ["The gradients are for atoms at rest. Vzz is the tensor's principal value of largest size. A coupling is the size of eQVzz/h, for the isotope's tabulated quadrupole moment Q (Stone, IAEA, INDC(NDS)-0833, 2021). A site's number counts its element's sites in the structure's order.", "Spin–orbit coupling is left out, which can move the gradients at and beside Pb. In our tests it moved some heavy elements' by next to nothing, and Bi's in Bi₂Se₃ by over half.", "We haven't compared a gradient at Pb with measurement, so the known error doesn't cover it.", "The remaining notes are on the crystal's structure and ground state.", "In our tests on ten oxides and oxychlorides of divalent Cu, the gap in r²SCAN with a U missed measured ones by 0.4 eV on average, and was from 1.0 too narrow to 0.4 too wide.", "r²SCAN+U can choose the wrong magnetic order, or give one to a crystal that really has none.", "Where Cu is beyond divalent, the gap and the moments can be false: r²SCAN with a U gave both to LaCuO₃, whose films are paramagnetic metals (Wang et al., arXiv:2504.07369, 2025)."], "caution": "Some of these results are doubtful; see the notes after them.", "values": {"sites": {"Pb": {"Vzz_1e21_V_per_m2": -27.1, "asymmetry": 0.98}, "Cu1": {"Vzz_1e21_V_per_m2": -6.49, "asymmetry": 0.24, "Vzz_axis": "at 89° to its shortest bond (to O)", "isotope": "63Cu", "quadrupole_coupling_size_MHz": 34.5, "highest_NQR_line_MHz": 17.4}, "Cu2": {"Vzz_1e21_V_per_m2": -8.75, "asymmetry": 0.09, "Vzz_axis": "at 86° to its shortest bond (to O)", "isotope": "63Cu", "quadrupole_coupling_size_MHz": 46.5, "highest_NQR_line_MHz": 23.3}, "B1": {"Vzz_1e21_V_per_m2": -0.68, "asymmetry": 0.56, "isotope": "11B", "quadrupole_coupling_size_MHz": 0.664, "highest_NQR_line_MHz": 0.349}, "B2": {"Vzz_1e21_V_per_m2": 2.51, "asymmetry": 0.21, "isotope": "11B", "quadrupole_coupling_size_MHz": 2.47, "highest_NQR_line_MHz": 1.24}, "O1": {"Vzz_1e21_V_per_m2": 6.74, "asymmetry": 0.43, "isotope": "17O", "quadrupole_coupling_size_MHz": 4.17, "highest_NQR_line_MHz": 1.21}, "O2": {"Vzz_1e21_V_per_m2": -5.26, "asymmetry": 0.85, "isotope": "17O", "quadrupole_coupling_size_MHz": 3.26, "highest_NQR_line_MHz": 0.883}, "O3": {"Vzz_1e21_V_per_m2": 6.02, "asymmetry": 0.95, "isotope": "17O", "quadrupole_coupling_size_MHz": 3.73, "highest_NQR_line_MHz": 0.994}, "O4": {"Vzz_1e21_V_per_m2": 5.26, "asymmetry": 0.27, "isotope": "17O", "quadrupole_coupling_size_MHz": 3.26, "highest_NQR_line_MHz": 0.963}, "O5": {"Vzz_1e21_V_per_m2": 8.45, "asymmetry": 0.3, "isotope": "17O", "quadrupole_coupling_size_MHz": 5.23, "highest_NQR_line_MHz": 1.54}, "O6": {"Vzz_1e21_V_per_m2": 5.51, "asymmetry": 0.58, "isotope": "17O", "quadrupole_coupling_size_MHz": 3.41, "highest_NQR_line_MHz": 0.967}}}, "structure": {"cell": {"a": 6.816, "b": 4.728, "c": 15.494, "beta": 109.05}, "sites": [["Pb", "4g", 0.2073, 0.4209, 0.192], ["Cu", "2a", 0, 0, 0], ["Cu", "4g", 0.2893, 0.476, 0.4406], ["B", "4g", 0.1391, 0.0108, 0.8395], ["B", "4g", 0.4638, 0.0523, 0.5958], ["O", "2e", 0, 0.1121, 0.25], ["O", "4g", 0.0897, 0.1745, 0.4083], ["O", "4g", 0.1003, 0.3019, 0.8489], ["O", "4g", 0.2773, 0.0676, 0.0888], ["O", "4g", 0.355, 0.0553, 0.3415], ["O", "4g", 0.4755, 0.2866, 0.546]], "relaxed_in": "r²SCAN+U (U = 3 eV on Cu)", "starting_structure": "a measured one from the Crystallography Open Database"}, "ground_state": {"method": "r²SCAN+U", "program": "dft", "energy_above_hull_meV_per_atom": 7, "magnetic_order": "ferrimagnetic", "kind_of_order_is_decided_in_this_method": false}, "notes_on_the_results": {"notes": ["By Löwdin's projections, Cu1's d orbitals hold 9.28 electrons, and dxy + dx²−y² − (dxz + dyz)/2 − dz² is −0.62, with z along the axis of Vzz; Cu2's d orbitals hold 9.27 electrons, and dxy + dx²−y² − (dxz + dyz)/2 − dz² is −0.63, with z along the axis of Vzz. These counts move charge from anions to cations, so they compare only between sites with like neighbours, and to about 0.03 electron. A positive imbalance makes Vzz more positive, but uneven p orbitals, which aren't counted, often outweigh it.", "The gradients are those of the magnetic state, whose order, uneven filling of the orbitals or slight distortion can give a site a gradient or an asymmetry that the structure's symmetry forbids. Where it makes a site's atoms differ, the largest is given. Vzz runs from −5.26 to +5.13 at O2. An NQR line leaves out the hyperfine field of that order, which would split it.", "Where the asymmetry is near 1, Vzz's sign and axis say little.", "The remaining notes are on the crystal's structure and ground state.", "The magnetic order is undecided, since the lowest states are too close to rank with confidence.", "The gap depends on the order: in r²SCAN+U and on the same k-points, another state, with opposed spins and no net moment, has a gap that is 0.19 eV wider.", "The electrons with a U may settle in several states, and this is the lowest that a search found in this cell."]}, "run_times": {"this_property": ["r²SCAN+U single point with electric field gradients (40 atoms, 80 k-points, spin-polarised): 90 s on 16 vCPUs (AMD EPYC).", "r²SCAN+U single point (40 atoms, 80 k-points, spin-polarised): 1.9 min on 16 vCPUs (AMD EPYC).", "Together these used 55 vCPU-minutes."]}}